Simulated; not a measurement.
{"formula": "C10H12BrNO3", "space_group": "P2_1", "property": "effective masses", "method": {"name": "r²SCAN+rVV10 without spin–orbit coupling or phonons, as the bare bands' conductivity masses, averaged over each edge's carriers at 300 K", "program": "The DFT code and BoltzTraP2 26.3.1"}, "notes": ["A carrier's mass is the harmonic mean over directions.", "The distance to the next band is the least at one k-point, among the states within 0.1 eV of the edge.", "A density-of-states mass gives the effective density of states at 300 K, and can lie under the conductivity mass where a band isn't parabolic.", "Coordinates of k are in the reciprocal axes of the conventional cell.", "The remaining notes are on the crystal's structure and ground state.", "In a crystal of molecules, the gap in r²SCAN+rVV10 was typically 35 to 45% narrower than by G₀W₀ in our tests."], "caution": "Some of these results are doubtful; see the notes after them.", "values": {"electron_mass_mₑ": 3.1, "electron_masses_by_direction_mₑ": {"normal to the bc plane": 2.1, "along b": 2.5, "along c": 9.4}, "electron_density_of_states_mass_mₑ": 2.9, "effective_density_of_conduction_states_at_300_K_per_cm3": 1.2e+20, "conduction_bottom_at": "zone-boundary point k = (0, 0, 0.5)", "distance_to_the_next_conduction_band_eV": 0.3, "hole_mass_mₑ": 12, "hole_masses_by_direction_mₑ": {"at 10° from the normal to the ab plane": 7.2, "along b": 13, "at 10° from a": 22}, "hole_density_of_states_mass_mₑ": 10, "effective_density_of_valence_states_at_300_K_per_cm3": 7.9e+20, "valence_top_at": "near k = (0.31, 0, −0.01)", "distance_to_the_next_valence_band_eV": 0.0}, "structure": {"cell": {"a": 7.563, "b": 7.032, "c": 9.741, "beta": 97.09}, "sites": [["C", "2a", 0.039, 0, 0.4575], ["C", "2a", 0.0512, 0.0414, 0.5978], ["C", "2a", 0.2137, 0.7601, 0.046], ["C", "2a", 0.2193, 0.0367, 0.6723], ["C", "2a", 0.2752, 0.4053, 0.1058], ["C", "2a", 0.336, 0.9434, 0.4661], ["C", "2a", 0.3472, 0.6081, 0.0976], ["C", "2a", 0.3659, 0.9883, 0.6056], ["C", "2a", 0.4138, 0.3201, 0.2153], ["C", "2a", 0.4498, 0.4836, 0.3178], ["H", "2a", 0.0645, 0.5819, 0.354], ["H", "2a", 0.1238, 0.8456, 0.2183], ["H", "2a", 0.1442, 0.4096, 0.1436], ["H", "2a", 0.1426, 0.3073, 0.9358], ["H", "2a", 0.1511, 0.7199, 0.9427], ["H", "2a", 0.2372, 0.0746, 0.7812], ["H", "2a", 0.2822, 0.8965, 0.0376], ["H", "2a", 0.3693, 0.1911, 0.2624], ["H", "2a", 0.3539, 0.48, 0.3936], ["H", "2a", 0.444, 0.9, 0.4093], ["H", "2a", 0.454, 0.606, 0.0306], ["H", "2a", 0.4666, 0.7877, 0.8332], ["O", "2a", 0.0762, 0.7795, 0.1322], ["O", "2a", 0.2664, 0.306, 0.9799], ["O", "2a", 0.4198, 0.6549, 0.2364], ["N", "2a", 0.1741, 0.9495, 0.3921], ["Br", "2a", 0.1861, 0.5202, 0.6537]], "relaxed_in": "r²SCAN+rVV10", "starting_structure": "a measured one from the Crystallography Open Database"}, "ground_state": {"method": "r²SCAN+rVV10", "program": "dft", "energy_above_hull_meV_per_atom": 269, "magnetic_order": "none"}, "notes_on_the_results": {"notes": ["HSE06 puts the valence top at zone-boundary point k = (0, 0, 0.5), so the holes' masses may differ from these.", "The remaining notes are on the crystal's structure and ground state.", "Its volume ends 6% smaller than in the measured structure from which it began. The calculation leaves out thermal and zero-point expansion."], "on_the_method": {"known_error": "We have no test on crystals of molecules or on bands as narrow as its electrons' and holes', whose masses depend strongly on the functional, and whose real carriers often hop as small polarons."}}, "run_times": {"this_property": ["r²SCAN+rVV10 single point with band energies, 6 runs (54 atoms, 24 k-points): from 11 s (bands at 1 k-point) to 85 s (bands at 320 k-points) on 16 vCPUs (AMD EPYC), summing to 4.8 min.", "BoltzTraP2, band interpolation and Boltzmann transport (54 atoms, 6 bands, 369 irreducible k-points): 5 s on 4 vCPUs (AMD EPYC).", "Together these used 77 vCPU-minutes."]}}